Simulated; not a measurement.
{"formula": "Ba2Zn3Ga4Sn", "space_group": "P-4m2", "property": "optical response and colour of a metal", "method": {"name": "r²SCAN", "program": "dft", "known_error": "In our tests on 21 metals, its reflectance near 633 nm missed the measured one by 4 percentage points in the median, but by 19 to 28 in copper, TiN and AuAl₂, and in an earlier test by 38 in VN."}, "notes": ["The spectrum is that of independent particles, without local fields or spin–orbit coupling. The free electrons' damping isn't calculated, but taken as 0.1 eV. The transitions between bands are smeared by 0.1 eV, and their lifetimes, which would smooth peaks and dips, are left out.", "A reflectance is a flat surface's at normal incidence, and the colour is that of its mirror reflection in daylight. They and ε are means over polarisations. The film is free-standing and has that mean ε, and the sunlight is AM1.5G. The sphere is far smaller than the wavelength, and a value for a range is a mean over photon energy.", "The lowest plasmon is taken as the first energy at which ε₁ rises through zero with an ε₂ under 2, or under 5 if that zero is sharp. The strongest peak of energy loss can lie far higher. Over 8 eV ε₁ often grazes zero, so the plasmon can be many eV wide, and another zero could have counted. Its energy hasn't been tested against measurement."], "structure": {"cell": {"a": 4.53, "c": 11.158}, "sites": [["Ba", "2g", 0, 0.5, 0.257], ["Zn", "1a", 0, 0, 0], ["Zn", "2g", 0, 0.5, 0.6222], ["Ga", "1c", 0.5, 0.5, 0.5], ["Ga", "1d", 0, 0, 0.5], ["Ga", "2g", 0, 0.5, 0.8563], ["Sn", "1b", 0.5, 0.5, 0]], "relaxed_in": "r²SCAN", "starting_structure": "a calculated one from the Alexandria database"}, "values": {"unscreened_plasma_energy_of_free_electrons_eV": 4.48, "least_unscreened_plasma_energy_over_polarisations_eV": 2.81, "polarisation_of_plasmon_and_onset": "across c", "lowest_plasmon_eV": 11.59, "interband_onset_eV": null, "reflectance_percent": {"450 nm": 59, "550 nm": 57, "633 nm": 54, "650 nm": 54}, "permittivity_at_633_nm": {"ε1": 2.6, "ε2": 23}, "interband_ε2": {"0.5 eV": 72, "0.75 eV": 34, "1 eV": 20, "1.25 eV": 18, "1.5 eV": 19, "2 eV": 24, "3 eV": 16, "5 eV": 5.1}, "colour_CIELAB": {"L*": 80, "a*": -1, "b*": -2, "C*": 2}, "sunlight_absorbed_by_an_opaque_piece_percent": 39, "daylight_through_a_10_nm_film_percent": 19, "width_of_hyperbolic_range_eV": 0.0, "absorption_of_a_small_sphere_in_water_um2_per_um3": {"400 to 700 nm": 13, "700 to 1350 nm": 6.3}, "mean_interband_ε2_from_800_to_2500_nm": 28}, "ground_state": {"method": "r²SCAN", "program": "dft", "energy_above_hull_meV_per_atom": 64, "magnetic_order": "none"}, "notes_on_the_results": {"notes": ["The free electrons' plasma energy is 4.48 eV (5.1 across c and 2.8 along c). The plasmon is given for light polarised across c, where the crystal conducts best. That polarisation's ε₁ first rises through zero at 1.49 eV, but with an ε₂ of 20 that is too damped to count as a plasmon. The lowest zero that is sharp, or has little loss, is the plasmon at 11.59 eV.", "Up to 8 eV, the mean ε₂ of the transitions between bands has a local peak of 24 at 2.1 eV. For light polarised across c, the ε₂ of the transitions between bands is already over 1 at 0.3 eV, the lowest energy that is looked at, so no onset is given. A clear window, in which it stays under 1 just above the plasmon, is looked for only where the plasmon lies under 5 eV.", "At 633 nm, depending on the polarisation, it reflects 56% across c and 52% along c, a contrast of 4 points.", "The absorption of a small sphere of it in water has no strong, clear peak between 0.5 and 5 eV, but rises to 101 μm² per μm³ by 5 eV. The sphere's plasmon needs ε₁ near −3.5 and a small ε₂.", "From 2.05 eV to 2.50 eV, ε₁ is negative for one polarisation and positive for another, and that is the widest of several such stretches. But to count as hyperbolic it has to be larger in size than ε₂ in both, and no such range is 0.05 eV wide. Within that stretch it comes nearest at 2.19 eV, where ε is −3.1 + 25i across c and 2.6 + 21i along c."]}, "run_times": {"this_property": ["r²SCAN single point with independent-particle optics (10 atoms, 256 k-points, 128-point k-mesh for the optics, 137 bands, k·p interpolation between the k-points): 1.9 min on 4 vCPUs (AMD EPYC)."]}}